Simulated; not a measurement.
{"formula": "AlV4S8", "space_group": "F-43m", "property": "a calculation that gave no result", "of": "relaxed structure and ground state", "method": {"name": "r²SCAN-L", "program": "VASP 6.6.1", "in_general": "The crystal is relaxed with density functional theory in VASP, a plane-wave PAW code, using r²SCAN-L, a meta-GGA functional that takes the density's Laplacian in place of the orbitals' kinetic energy, with spin. DFT starts from a learned potential's guess (PET-MAD or PET-OMat) where that lies near the starting structure, and from the starting structure too where the guess goes far. A few collinear magnetic orders are tried wherever a moment survives, and the relaxation keeps the starting symmetry unless such an order lowers it. All this is at 0 K, for perfectly ordered crystals, without zero-point energy, spin–orbit coupling, a Hubbard U or long-range dispersion forces. VASP gives the energies, forces and stresses, and our own optimiser moves the atoms and the cell, with the stress corrected for the finite cutoff. With moments it converges badly in VASP at these settings. In our tests on 16 small magnets a tenth of its runs failed, and only four crystals had a result after four or more hours on 16 CPUs. Four elements that it doesn't take here converged in it to energies that seem too low by over 0.1 eV per atom, and a compound could do the same."}, "notes": ["Its times may leave out other runs that it had begun."], "structure": {"relaxed_in": null, "starting_structure": "a calculated one from the Materials Project", "before_relaxation": {"space_group": "F-43m", "cell": {"a": 9.713}, "sites": [["Al", "4a", 0, 0, 0], ["V", "16e", 0.3944, 0.3944, 0.3944], ["S", "16e", 0.1354, 0.1354, 0.1354], ["S", "16e", 0.6293, 0.6293, 0.6293]]}}, "notes_on_the_results": {"notes": ["The electrons settled in another state when the bands were calculated."]}, "run_times": {"this_calculation": ["VASP, r²SCAN-L single point, 6 runs (13 atoms, light settings): from 2.6 min (5×5×5 k-mesh) to 28 min (128 k-points, spin-polarised) on 4 vCPUs, summing to 82 min.", "VASP, r²SCAN-L single point, 9 runs (spin-polarised): from 7.5 min (13 atoms, 5×5×5 k-mesh, light settings) to 2.1 h (26 atoms, 96 k-points) on 16 vCPUs, summing to 8.3 h.", "The learned potential PET-OMat, finite-difference Hessian to precondition DFT's relaxation, 4 runs: from 10 s to 12 s (both of those: 13 atoms) on 4 vCPUs (AMD EPYC), summing to 43 s.", "VASP, r²SCAN-L relaxation, 3 runs (13 atoms, 5×5×5 k-mesh, spin-polarised): from 30 min (4 steps) to 2.0 h (6 steps) on 16 vCPUs, summing to 3.2 h.", "VASP, r²SCAN-L relaxation, 2 runs (26 atoms, 75 k-points, spin-polarised, 4 steps): 40 to 91 min each on 32 vCPUs.", "VASP, r²SCAN-L single point, with its SCF unconverged, 2 runs (26 atoms, 75 k-points, spin-polarised): 2.2 to 2.3 h each on 16 vCPUs (AMD EPYC).", "VASP, check of an input that wasn't run, unfinished, 2 runs: 2 s each on 16 vCPUs (AMD EPYC).", "VASP, r²SCAN-L single point with band energies, 3 runs (13 atoms, 6×6×6 k-mesh, spin-polarised): from 11 min (bands at 47 k-points) to 20 min (bands at 32 k-points) on 16 vCPUs (AMD EPYC), summing to 43 min.", "Together these used 343 vCPU-hours."]}}